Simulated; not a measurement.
{"formula": "NaAlTe2", "space_group": "I4/mcm", "property": "Bader charges", "method": {"name": "r²SCAN+rVV10, with Bader's analysis of the density", "program": "our DFT code", "known_error": "In our tests on over 100 crystals, our DFT code's and VASP's mean charges of an element differed by 0.01 e in the median, and by about 0.3 e at most, in perchlorates, where our DFT code's match a calculation with all the electrons."}, "notes": ["A Bader charge is not an oxidation state: in a salt it's usually smaller, and in an alloy it also counts how the atoms share the space.", "Our own script averages the atoms' charges, and gives any maximum of the density on a bond between two like atoms of a non-metal or metalloid to those atoms.", "The values leave out spin–orbit coupling.", "The remaining notes are on the crystal's structure and ground state.", "The gap in r²SCAN+rVV10 is typically 20 to 30% too narrow, by our tests."], "values": {"mean_charges_e": {"Na": 0.87, "Al": 1.99, "Te": -1.43}, "mean_basin_volumes_Å3": {"Na": 10.9, "Al": 8.1, "Te": 47.8}}, "structure": {"cell": {"a": 8.2, "c": 6.823}, "sites": [["Na", "4a", 0, 0, 0.25], ["Al", "4b", 0, 0.5, 0.25], ["Te", "8h", 0.1738, 0.6738, 0]], "relaxed_in": "r²SCAN+rVV10", "starting_structure": "a calculated one from the Materials Project"}, "ground_state": {"method": "r²SCAN+rVV10", "program": "our DFT code", "energy_above_hull_meV_per_atom": 0, "magnetic_order": "none"}, "run_times": {"this_property": ["Our DFT code, r²SCAN+rVV10 single point with Bader charges (8 atoms, 192 k-points): 23 s on 4 vCPUs (AMD EPYC)."]}}